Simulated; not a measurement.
{"formula": "K2Mn3Br8", "space_group": "C2/m", "property": "Bader charges", "method": {"name": "r²SCAN+U+rVV10 (U = 1.7 eV on Mn), with Bader's analysis of the density", "program": "our DFT code", "known_error": "In our tests on over 100 crystals, our DFT code's and VASP's mean charges of an element differed by 0.01 e in the median, and by about 0.3 e at most, in perchlorates, where our DFT code's match a calculation with all the electrons."}, "notes": ["A Bader charge is not an oxidation state: in a salt it's usually smaller, and in an alloy it also counts how the atoms share the space.", "Our own script averages the atoms' charges, and gives any maximum of the density on a bond between two like atoms of a non-metal or metalloid to those atoms.", "The remaining notes are on the crystal's structure and ground state.", "In our tests on five chlorides and bromides, the gap in r²SCAN with a U was up to 1.5 eV too narrow.", "r²SCAN+U+rVV10 can choose the wrong magnetic order, or give one to a crystal that really has none."], "structure": {"cell": {"a": 15.614, "b": 7.92, "c": 6.884, "beta": 107.55}, "sites": [["K", "4i", 0.2604, 0, 0.8324], ["Mn", "2a", 0, 0, 0], ["Mn", "4h", 0, 0.2603, 0.5], ["Br", "4i", 0.1009, 0, 0.4001], ["Br", "4i", 0.3907, 0, 0.5533], ["Br", "8j", 0.0986, 0.2371, 0.8933]], "relaxed_in": "r²SCAN+U+rVV10 (U = 1.7 eV on Mn)", "starting_structure": "a calculated one from the Alexandria database"}, "values": {"mean_charges_e": {"K": 0.85, "Mn": 1.36, "Br": -0.72}, "mean_basin_volumes_Å3": {"K": 21.6, "Mn": 12.4, "Br": 38.0}}, "ground_state": {"method": "r²SCAN+U+rVV10", "program": "our DFT code", "energy_above_hull_meV_per_atom": 33, "magnetic_order": "antiferromagnetic"}, "notes_on_the_results": {"notes": ["The basins leave out 5% of the cell, where the density is under 0.001 electrons per bohr³."]}, "run_times": {"this_property": ["Our DFT code, r²SCAN+U+rVV10 single point with Bader charges (26 atoms, 64 k-points, spin-polarised): 2.0 min on 16 vCPUs (Intel Xeon)."]}}